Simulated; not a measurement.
{"formula": "Gd3NbO7", "space_group": "P-1", "property": "Bader charges", "method": {"name": "r²SCAN, with Bader's analysis of the density", "program": "our DFT code", "known_error": "In our tests on over 100 crystals, our DFT code's and VASP's mean charges of an element differed by 0.01 e in the median, and by about 0.3 e at most, in perchlorates, where our DFT code's match a calculation with all the electrons."}, "notes": ["Sites are numbered by element in the order of the structure's list, and are given only where an element's atoms differ by 0.05 e or more.", "A Bader charge is not an oxidation state: in a salt it's usually smaller, and in an alloy it also counts how the atoms share the space.", "Our own script averages the atoms' charges, and gives any maximum of the density on a bond between two like atoms of a non-metal or metalloid to those atoms.", "The remaining notes are on the crystal's structure and ground state.", "In a wide-gap oxide of Ti, V, Nb, Ta, Mo or W, the gap in r²SCAN is typically 0 to 15% below the measured edge of absorption, by our tests.", "r²SCAN can choose the wrong magnetic order, or give one to a crystal that really has none."], "caution": "The crystal's structure or ground state is in some doubt; see the notes after the results.", "structure": {"cell": {"a": 6.41, "b": 6.522, "c": 7.625, "alpha": 73.17, "beta": 89.82, "gamma": 82.61}, "sites": [["Gd", "2i", 0.2613, 0.4645, 0.383], ["Gd", "2i", 0.2609, 0.4597, 0.8898], ["Gd", "2i", 0.4537, 0.9931, 0.7502], ["Nb", "1a", 0, 0, 0], ["Nb", "1b", 0, 0, 0.5], ["O", "2i", 0.0767, 0.6727, 0.1015], ["O", "2i", 0.0788, 0.6796, 0.5567], ["O", "2i", 0.0811, 0.9644, 0.7598], ["O", "2i", 0.2879, 0.0689, 0.0158], ["O", "2i", 0.2889, 0.0699, 0.4504], ["O", "2i", 0.4421, 0.3496, 0.6645], ["O", "2i", 0.4575, 0.3623, 0.1587]], "relaxed_in": "r²SCAN", "starting_structure": "a calculated one from the Alexandria database"}, "values": {"mean_charges_e": {"Gd": 2.17, "Nb": 2.9, "O": -1.34}, "charges_of_unlike_sites_e": {"O1": -1.36, "O2": -1.34, "O3": -1.3, "O4": -1.32, "O5": -1.32, "O6": -1.39, "O7": -1.37}, "mean_basin_volumes_Å3": {"Gd": 14.6, "Nb": 8.9, "O": 14.1}}, "ground_state": {"method": "r²SCAN", "program": "our DFT code", "energy_above_hull_meV_per_atom": 0, "magnetic_order": "ferrimagnetic", "kind_of_order_is_decided_in_this_method": false}, "notes_on_the_results": {"notes": ["The remaining notes are on the crystal's structure and ground state.", "The magnetic order is undecided, since the lowest states are too close to rank with confidence. Its opposed Gd moments are equal, as in an antiferromagnet, and it counts as ferrimagnetic only because no symmetry relates their sites.", "The gap depends on the order: in r²SCAN and on the same k-points, another state, with a net moment of 7.0 μB per formula unit, has a gap that is 0.06 eV narrower."]}, "run_times": {"this_property": ["Our DFT code, r²SCAN single point with Bader charges (22 atoms, 144 k-points, spin-polarised): 2.4 min on 16 vCPUs (AMD EPYC)."]}}